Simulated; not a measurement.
{"material": "AlN with La on 41.7% of the cation sites, stress-free", "series": ["AlN with 20 X on cation sites, in a cell of 48 formula units, stress-free: the element X changes", "AlN with n La on cation sites, in a cell of 48 formula units, stress-free: the number n changes"], "method": "Plane-wave PAW DFT in our DFT code, with static nuclei, in a neutral periodic cell of 48 formula units, Al28La20N48. Structures were searched with the learned potential PET-MAD, which also proposed the steps, and relaxed on r²SCAN+rVV10's forces at the k-point (¼, ¼, ¼). Values in r²SCAN, PBEsol and LDA are each relaxed again in that functional, on its own lattice, and HSE06's are single points on the r²SCAN+rVV10 structures. Energies, gaps and charges are taken on four k-points that include Γ, after a search for lower electronic states, which also tries spin in the main method, and in the others if the gap is narrow. A gap is between the last filled and the first empty level there, a defect's included. The smooth cutoff is centred at 570 eV. The cell's size and c/a are free, and it keeps its hexagonal or cubic shape. The cations are in one fixed quasi-random arrangement. Coordinations are Hoppe's effective ones, with their weighted bond lengths. Rock salt and zinc blende have a quasi-random arrangement of their own. Two cells' levels are lined up by the mean electrostatic potential at their N atoms. There is no vibrational, surface or interface energy.", "known_errors": ["The checks against measurements give mean differences, for r²SCAN+rVV10 unless another method is named. Our marks were set beforehand. A value's is in brackets, and changes between compositions or stresses have to be within 50% of their size, with 80% going the right way.", "The lattice constant a, against AlScN and GaScN films: 0.8% off on 13 values (mark 1%); the changes are 31% off; 9 of 9 go the right way. This met our marks.", "The ratio c/a, against AlScN, AlBN, GaScN and ZnMgO films: 0.9% off on 20 values (mark 1.5%); the changes are 33% off; 12 of 12 go the right way. This met our marks.", "The HSE06 gap, against AlScN, AlBN, AlYN and ZnMgO films: 12% off on 13 values (mark 10%); the changes are 39% off; 7 of 8 go the right way. This missed our marks.", "The dopant's share past which rock salt is lower than wurtzite, against where it first appears in films: 33% off on 4 values (mark 25%). This missed our marks. It's 49% against 35 to 40% in AlScN, 37% against 58% in ZnMgO, and 19% against 30% in AlCrN.", "Other dopants weren't checked, nor the effects of vacancies or strain.", "VASP's r²SCAN+rVV10 differs by 1% on 7 energies (of 339 meV per formula unit on average).", "In undoped crystals, on 33 energies (of 350 meV per formula unit on average), the differences from the RPA are 3% for r²SCAN+rVV10, 5% for r²SCAN, 9% for PBEsol, 6% for LDA and 4% for HSE06.", "A doped cell's stress-free phases are searched twice, the second time harder. So a lower form may remain.", "Another quasi-random arrangement of the dopants changed 36 energies between phases by 5% on average, and 27 meV per formula unit at most."], "phases": {"wurtzite": {"search": "PET-MAD relaxed 27 starts, of which 0 kept this phase, and r²SCAN+rVV10 refined 2.", "not_found": "In r²SCAN+rVV10 it stayed polar, but distorted past our own limit of 0.40 Å rms. It ended with a mean buckling of 0.58 Å, 2 columns flat, and its atoms 0.47 Å rms sideways from their sites."}, "rock salt": {"search": "PET-MAD relaxed 27 starts, of which 0 kept this phase, and r²SCAN+rVV10 refined 2.", "not_found": "In r²SCAN+rVV10 it distorted past our own limit of 0.40 Å rms. It ended 1.25 Å rms from that lattice's sites."}, "zinc blende": {"search": "PET-MAD relaxed 27 starts, of which 0 kept this phase, and r²SCAN+rVV10 refined 2.", "not_found": "In r²SCAN+rVV10 it distorted past our own limit of 0.40 Å rms. It ended 0.48 Å rms from that lattice's sites."}}, "r²SCAN+rVV10_structure_of_the_wurtzite_start's_end": {"cell_A": [[10.496, 0.0, 0.0], [0.0, 12.12, 0.0], [0.0, 0.0, 10.762]], "fractional_positions": {"Al": "0.0150 0.0040 0.9344; 0.1700 0.2352 0.9845; 0.0010 0.0352 0.5018; 0.1371 0.2548 0.5090; 0.0080 0.1765 0.7398; 0.1417 0.4108 0.7620; 0.9894 0.6500 0.2960; 0.0316 0.8663 0.2492; 0.9837 0.4752 0.5333; 0.9845 0.6686 0.7385; 0.1743 0.9222 0.7271; 0.3516 0.1901 0.2656; 0.4917 0.4201 0.2761; 0.5202 0.2555 0.5007; 0.5106 0.7599 0.9958; 0.5547 0.9237 0.2462; 0.5131 0.9043 0.7508; 0.8371 0.2490 0.9684; 0.6787 0.0244 0.5324; 0.8388 0.2491 0.5245; 0.6770 0.1686 0.7347; 0.8242 0.4121 0.7427; 0.6497 0.5005 0.9892; 0.7815 0.9043 0.3600; 0.6850 0.4890 0.5181; 0.8410 0.6924 0.4963; 0.6852 0.6604 0.7586; 0.8206 0.9024 0.6902", "La": "0.0076 0.1159 0.2148; 0.1298 0.3946 0.2433; 0.9676 0.4987 0.9832; 0.1455 0.7798 0.9899; 0.1277 0.7772 0.4941; 0.3344 0.0030 0.0308; 0.5185 0.2616 0.0088; 0.3221 0.0006 0.4431; 0.3179 0.1423 0.7226; 0.4953 0.4187 0.7237; 0.3207 0.4966 0.0017; 0.3389 0.6821 0.2421; 0.3070 0.4912 0.4979; 0.5352 0.7551 0.5065; 0.3299 0.6929 0.7519; 0.7020 0.0054 0.9693; 0.6653 0.1451 0.2624; 0.7915 0.3973 0.2666; 0.8374 0.7876 0.9951; 0.6967 0.6654 0.2218", "N": "0.0127 0.9378 0.0985; 0.1997 0.2145 0.1657; 0.9845 0.1832 0.4476; 0.1179 0.4000 0.4538; 0.0851 0.0417 0.6538; 0.1397 0.2710 0.6846; 0.0048 0.1635 0.9247; 0.1451 0.3831 0.9406; 0.9262 0.5384 0.2014; 0.1223 0.7346 0.2289; 0.9948 0.6182 0.4707; 0.0961 0.9611 0.3728; 0.9853 0.4940 0.7151; 0.1241 0.7691 0.7110; 0.9795 0.6752 0.9106; 0.1760 0.9544 0.8914; 0.4307 0.0415 0.2410; 0.4949 0.2729 0.2339; 0.3202 0.2010 0.4475; 0.5370 0.4102 0.4562; 0.3522 0.9290 0.6624; 0.5221 0.2314 0.6751; 0.3299 0.1775 0.9335; 0.5038 0.4354 0.9305; 0.3264 0.4829 0.2580; 0.5205 0.7889 0.1734; 0.3266 0.6868 0.4670; 0.6018 0.9262 0.4173; 0.2841 0.5024 0.7333; 0.5484 0.7513 0.7167; 0.3498 0.6911 0.9823; 0.5119 0.9039 0.9258; 0.7290 0.9604 0.2016; 0.8358 0.2388 0.1435; 0.6789 0.1734 0.4771; 0.8306 0.4014 0.4929; 0.6568 0.9993 0.7019; 0.8408 0.2432 0.6998; 0.6902 0.1774 0.9072; 0.7889 0.4016 0.9221; 0.6150 0.4911 0.1683; 0.8841 0.7809 0.3322; 0.6956 0.6238 0.4361; 0.8435 0.9608 0.5176; 0.6915 0.5141 0.6922; 0.8293 0.7389 0.6693; 0.6639 0.6561 0.9466; 0.8798 0.9279 0.8529"}}, "run_times": ["one phase's search with PET-MAD, and its r²SCAN+rVV10 relaxations in our DFT code, 3 runs (96 atoms): 417 to 881 s each on 4 vCPUs (AMD EPYC).", "one phase's search with PET-MAD, and its r²SCAN+rVV10 relaxations in our DFT code, 3 runs (96 atoms): 367 to 748 s each on 8 vCPUs (AMD EPYC).", "r²SCAN+rVV10 single points in our DFT code, with a search for lower electronic states and Bader charges (96 atoms): 432 s on 8 vCPUs (AMD EPYC)."]}